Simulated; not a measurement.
{"formula": "SrCuO2", "space_group": "P4/mmm", "property": "relaxed structure and formation energy", "method": {"name": "r²SCAN", "program": "dft", "known_error": "On oxides and halides in our tests, it missed measured formation enthalpies by 0.07 eV per atom and volumes by 1% on average. Its competing phases and elements may have used any of our builds. Put on one zero, their energies agreed within 0.13 meV per atom in nine of ten, but about one magnetic run in fifty ended in another state."}, "notes": ["A learned potential took the relaxation's first steps, and DFT finished it. No distortion of lower symmetry was looked for, except any that an order of spins or orbitals brings, so the crystal may be unstable against one.", "The hull is built from a list of measured and predicted phases of these elements, in the same method. Most of those were relaxed by a learned potential and then loosely by DFT, which in a few left the potential's cell as it was.", "In our tests the cohesive energies of 22 transition metals missed by 0.4 eV per atom on average, and a compound carries its elements' errors in proportion.", "The formation energy is relative to fcc Sr (ferromagnetic in r²SCAN, unlike the real metal; the moments lower that metal by about 8 meV per Sr atom), fcc Cu and O₂ molecules.", "The relaxed crystal is itself among the listed phases, one from the Materials Project.", "Without a U, r²SCAN can turn an insulating oxide or halide with moments into a metal.", "r²SCAN can give a metal moments that are too large, or that the real one lacks, and can choose the wrong order."], "caution": "Some of these results are doubtful; see the notes after them.", "values": {"formation_energy_eV_per_atom": -1.932, "energy_above_hull_meV_per_atom": 9, "cohesive_energy_eV_per_atom": 4.77, "band_gap_eV": 0.0, "states_at_fermi_level_per_eV_per_atom": 0.05, "unenhanced_sommerfeld_coefficient_mJ_per_K2_per_mol_of_atoms": 0.12, "density_g_per_cm3": 5.78, "volume_Å3_per_atom": 13.16, "magnetic_order": "antiferromagnetic", "kind_of_order_is_decided_in_this_method": true, "net_moment_μB_per_formula_unit": 0.0, "dimensions_of_bonding": 3, "is_polar": false, "nearest_neighbours_Å": {"Cu–O": 1.95, "Sr–O": 2.61}, "neighbours": {"Sr": "8 O at 2.61 Å [distorted SrO₈ cube]", "Cu": "4 O at 1.95 Å [CuO₄ square]", "O": "2 Cu at 1.95 Å (180° apart) and 4 Sr at 2.61 Å"}, "shortest_distances_of_other_pairs_Å": {"Sr–Cu": 3.26, "Sr–Sr": 3.45, "Cu–Cu": 3.45}, "lowest_mixture_of_other_formulas": [{"formula": "Sr2Cu3O5", "space_group": "Cmmm", "share_of_atoms": 0.625, "formation_energy_eV_per_atom": -1.699, "structure_is_from": "the Materials Project"}, {"formula": "Sr2CuO3", "space_group": "Immm", "share_of_atoms": 0.375, "formation_energy_eV_per_atom": -2.317, "structure_is_from": "the Materials Project"}], "energy_above_that_mixture_meV_per_atom": -1}, "measured": ["Measured on SrCuO2 (Cmcm): density 5.32 g/cm³ (single crystal, X-ray density).", "Measured on SrCuO2 (phase not stated): optical gap 1.8 eV.", "Measured on SrCuO2 (Cmcm): optical gap 1.42 eV (roughly, for light polarised along the Cu–O chains, at 300 K, by optical absorption and photoreflectance, on a single crystal)."], "structure": {"cell": {"a": 3.909, "c": 3.445}, "sites": [["Sr", "1a", 0, 0, 0], ["Cu", "1d", 0.5, 0.5, 0.5], ["O", "2e", 0, 0.5, 0.5]], "relaxed_in": "r²SCAN", "before_relaxation": {"source": "a calculated one from the Open Quantum Materials Database", "space_group": "P4/mmm", "cell": {"a": 3.922, "c": 3.42}, "sites": [["Sr", "1a", 0, 0, 0], ["Cu", "1d", 0.5, 0.5, 0.5], ["O", "2e", 0, 0.5, 0.5]]}}, "notes_on_the_results": {"notes": ["The states at the Fermi level are averaged over about 0.1 eV. Its bands overlap so little that this average may be what gives it most of them, so they and the Sommerfeld coefficient are only rough.", "Through its 8 O, Sr shares faces with 2 Sr, edges with 4 Sr and 8 Cu, and corners with 8 Sr. Through its 4 O, Cu shares edges with 8 Sr, and corners with 4 Cu (Cu–O–Cu 180°).", "The crystal lies 9 meV per atom above another structure of this formula, one from the Materials Project in space group Cmcm. That structure has a formation energy of −1.941 eV per atom and 14.3 Å³ per atom, and is listed with 8 atoms in its primitive cell. On its own mesh of k-points, that structure's gap is 1.2 eV in r²SCAN (a full calculation may find another magnetic order, and a gap that differs by about 1 eV). The Materials Project or the COD lists a sample in that space group.", "Any gap is under 0.05 eV, as the valence and conduction bands touch or nearly do. They are at most 0.02 eV apart."]}, "run_times": {"relaxation_and_ground_state": ["r²SCAN single point, 17 runs: from 5 s (4 atoms, 160 k-points, spin-polarised) to 30 s (16 atoms, 147 k-points, spin-polarised, light settings) on 4 vCPUs (Intel Xeon), summing to 4.1 min.", "r²SCAN single point, 2 runs (spin-polarised): 32 s (8 atoms, 2,304 k-points) and 44 s (16 atoms, 1,152 k-points) on 16 vCPUs (Intel Xeon).", "r²SCAN relaxation, 2 runs (4 atoms, 686 k-points, spin-polarised): 16 s (5 steps) and 29 s (4 steps) on 4 vCPUs (Intel Xeon).", "r²SCAN relaxation, 6 runs (spin-polarised): from 9 s (4 atoms, 3,744 k-points, 5 steps) to 30 s (16 atoms, 1,152 k-points, 4 steps) on 16 vCPUs (Intel Xeon), summing to 81 s.", "r²SCAN single point with band energies, 3 runs (16 atoms, 1,152 k-points, spin-polarised): from 20 s (bands at 11 k-points) to 32 s (bands at 348 k-points) on 16 vCPUs (Intel Xeon), summing to 81 s.", "Together these used 83 vCPU-minutes."]}}